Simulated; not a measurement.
{"material": "amorphous SiO₂/largely crystalline HfO₂ with an oxide layer of 50% Dy and 50% Ti", "family": "dipole layers between amorphous silica and largely crystalline hafnia", "design": {"dopant": "Dy", "codopant": "Ti", "share": 50}, "added_cations_1e14_per_cm2": {"Dy": 3.63, "Ti": 3.63}, "method": "Learned potentials made this structure. NEP89 quenched the two films, and PET-MAD relaxed them, and then, with every mass set to 25 u, melted the middle of the stack at 5000 K, held it at 3200 K for 4.5 ps, cooled it to 1400 K in 9 ps and then to 100 K, and relaxed it. r²SCAN in our DFT code at 500 eV (PAW, Γ point, dipole correction) then relaxed it for up to 12 steps, towards 0.12 eV/Å. Atoms tagged 0 stayed where the potentials put them, and those tagged 2 moved as one body. The undoped stacks' and crystalline oxides' values were calculated beforehand in our DFT code, with the same PAW files. A threshold shift is the vacuum step of a blank, which is the same stack with a layer of HfO₂, less this stack's. The learned potential is poor for open 4f shells, so it melted Y in place of Dy, and only the DFT relaxation tells the two apart. There Dy is trivalent, with its 4f electrons held in the core, so their levels are left out of the gap.", "check_against_measurements": "This method missed its check: for six elements, differences between mean shifts were 0.32 V off, where 0.25 was allowed and predicting no change gives 0.44. That supports a large change's direction, and not its size. The other quantities are unchecked. Measured with Dy alone, in other stacks: about −0.25 V from a 1 nm cap, of which an unknown share reached the interface (Van Elshocht et al., Journal of Vacuum Science and Technology B 27, 209, 2009). Measured with Ti alone, in other stacks: about +0.25 V for 1 nm of its oxide (Maeng et al., Applied Physics Letters 96, 082905, 2010).", "limits": "There is no silicon channel, gate metal or fixed charge, and the layer was put at the interface by hand. The potentials have no explicit long-range electrostatics. PET-MAD's energies favour large dipoles more than r²SCAN's do, so it probably exaggerates differences between layers. The slab's free faces can set its gap. The melt's height is fixed by an assumed volume for each oxide, which the added thickness mostly repeats.", "note": "This is one small glass. Its step scatters from glass to glass by 0.6 to 1.2 V, depending on the layer, so only the mean of many is a prediction. A state's shares are as our DFT code divides it among the atoms, and another division would give other shares.", "caution": "Some of these results are doubtful; see the notes after them.", "zero_of_the_shifts": "The blank only adds HfO₂ to HfO₂, which should shift nothing, yet its vacuum step lies 0.26 ± 0.05 V from that of the stack with no layer, for an unknown cause. So the zero of these shifts is unsure by about that much, and those from the blank were mostly more negative than the measured ones. This layer's mean shift is negative from the blank and positive from the stack with no layer, so the calculation doesn't show which way it moves a threshold.", "threshold_shift_of_all_cells_V": {"mean": -0.219, "standard_error": 0.068, "cells": 127, "mean_from_the_stack_with_no_layer": 0.053}, "r2SCAN": {"vacuum_step_hafnia_less_silica_eV": -1.098, "slab_gap_eV": 3.155, "highest_filled_state_shares": {"O": 0.94, "Si": 0.0, "Hf": 0.05, "Dy": 0.01, "Ti": 0.0}, "lowest_empty_state_shares": {"O": 0.21, "Si": 0.0, "Hf": 0.03, "Dy": 0.01, "Ti": 0.75}, "threshold_shift_V": -1.288, "largest_force_left_eV_per_angstrom": 0.076, "dopants": {"Dy": {"effective_coordination_number": 5.07, "oxygen_bond_angstrom": 2.251, "share_of_its_oxygens_on_Si": 0.35, "share_of_its_oxygens_on_Hf": 0.59}, "Ti": {"effective_coordination_number": 4.4, "oxygen_bond_angstrom": 1.871, "share_of_its_oxygens_on_Si": 0.29, "share_of_its_oxygens_on_Hf": 0.47}}, "Si_O_Si_bridges": 43, "oxygens_on_one_Si": 10, "O_O_bonds": 0}, "structure_from_the_learned_potentials": {"cell_angstrom": [10.5, 10.5, 29.0], "elements": "O Si Si Si O O O Si O O O Si Si O Si O Si Si Si O Si O O Si O O O Si Si O O O O O Si O O Si O O Si O O O O Si O O Si O O O O Si O Si O O O Si Si O O Si O O O O O O O O Hf O O Hf O O O O Hf O O Hf Hf O Hf O O O Hf O Hf O O O O O Hf O Hf O O O Hf O O Hf O O Hf Hf O O Hf O O O O Hf Hf O O O O Hf O Hf O O Hf O O O Hf O O O Hf O Hf O O Hf O Dy O O O O O O O O O Dy O Dy Ti Ti Ti Dy O O O Ti", "tags": "1110001111100100011011100101100111000101100000110010101100000111001000012121221112122112221111122121211122121111212222112211112222121122222211211111111111111111111111", "positions_angstrom": [[4.714, 3.054, 11.997], [4.509, 4.506, 11.356], [6.606, 7.098, 9.058], [1.159, 3.825, 5.933], [6.919, 7.622, 5.948], [6.469, 1.469, 6.17], [10.308, 4.262, 9.91], [10.066, 4.329, 11.513], [10.351, 2.805, 11.989], [10.119, 0.502, 13.048], [3.334, 5.69, 15.107], [8.874, 3.632, 6.258], [10.361, 4.846, 8.433], [3.814, 0.352, 15.384], [3.841, 4.795, 5.736], [1.033, 4.197, 7.519], [7.846, 0.888, 6.847], [7.387, 0.644, 10.08], [3.337, 10.133, 10.142], [4.77, 3.497, 5.337], [7.442, 5.739, 11.287], [10.322, 0.715, 10.349], [2.278, 0.211, 13.042], [8.081, 8.376, 6.832], [1.217, 0.791, 8.169], [5.802, 8.549, 12.929], [1.856, 8.238, 7.35], [2.479, 0.393, 16.334], [0.679, 10.34, 9.357], [8.982, 2.022, 6.551], [10.392, 9.069, 8.802], [8.488, 4.654, 11.788], [5.803, 7.757, 10.296], [5.901, 5.336, 11.737], [2.26, 1.358, 7.067], [3.602, 4.779, 7.336], [3.718, 9.927, 8.56], [9.738, 1.358, 11.688], [2.317, 4.683, 5.144], [8.212, 1.543, 11.18], [4.831, 1.545, 11.485], [7.567, 8.204, 8.392], [1.594, 2.268, 5.918], [10.159, 4.002, 5.306], [4.715, 6.122, 5.415], [6.066, 3.047, 6.22], [3.483, 5.291, 12.32], [5.914, 1.276, 10.308], [0.318, 7.854, 7.826], [0.245, 6.421, 8.599], [1.819, 9.658, 10.247], [8.157, 9.908, 6.291], [2.107, 1.848, 16.942], [4.162, 3.597, 8.278], [0.928, 4.504, 15.953], [6.643, 8.429, 11.551], [7.372, 3.883, 5.696], [3.384, 2.216, 7.879], [7.768, 0.681, 8.433], [3.17, 9.232, 7.184], [5.41, 7.195, 6.425], [4.164, 4.217, 9.794], [7.45, 5.845, 9.667], [1.03, 0.758, 13.891], [5.585, 6.609, 7.94], [2.811, 0.039, 6.29], [3.481, 1.189, 10.643], [9.612, 7.793, 6.705], [8.996, 4.578, 7.581], [4.389, 8.449, 6.493], [5.712, 3.369, 7.792], [7.388, 9.689, 10.837], [4.248, 10.496, 23.427], [4.305, 8.727, 19.943], [5.72, 10.497, 22.042], [3.017, 10.329, 19.656], [2.956, 8.754, 23.799], [8.241, 6.995, 21.848], [4.76, 0.207, 18.593], [7.043, 8.624, 20.172], [3.069, 3.609, 19.77], [8.244, 3.496, 21.849], [9.331, 8.565, 16.085], [4.248, 3.497, 23.43], [6.832, 5.249, 22.334], [4.83, 3.168, 18.937], [0.641, 5.339, 18.305], [5.716, 6.998, 22.04], [0.149, 1.746, 23.85], [0.149, 8.748, 23.853], [7.348, 3.678, 15.967], [1.746, 5.215, 20.15], [8.73, 3.448, 19.747], [7.132, 1.777, 20.148], [3.379, 8.216, 13.931], [2.995, 10.498, 21.842], [5.396, 8.745, 23.855], [1.791, 8.798, 20.15], [9.5, 3.496, 23.43], [9.596, 8.717, 19.662], [1.582, 5.251, 22.328], [9.704, 1.778, 20.138], [1.058, 2.329, 14.337], [3.688, 3.083, 15.038], [1.586, 1.748, 22.327], [0.464, 7.0, 22.037], [8.889, 2.331, 15.828], [6.836, 1.747, 22.335], [1.806, 7.011, 18.161], [9.706, 5.272, 19.898], [6.062, 1.7, 18.42], [3.162, 7.042, 19.671], [5.72, 3.498, 22.043], [7.19, 6.832, 18.275], [1.584, 8.749, 22.326], [0.469, 10.498, 22.036], [0.147, 5.248, 23.853], [5.394, 5.248, 23.856], [2.372, 9.896, 17.637], [5.762, 5.216, 18.729], [9.498, 6.997, 23.43], [8.246, 10.491, 21.85], [4.717, 6.971, 18.25], [10.211, 3.496, 18.142], [4.298, 5.32, 20.101], [8.77, 0.108, 19.72], [2.993, 3.499, 21.846], [9.503, 10.494, 23.429], [8.207, 5.249, 23.804], [8.209, 1.749, 23.805], [0.35, 2.682, 16.402], [2.953, 5.253, 23.799], [2.618, 4.409, 17.921], [7.137, 5.187, 20.224], [6.834, 8.747, 22.333], [2.989, 7.006, 21.844], [0.468, 3.499, 22.038], [2.957, 1.75, 23.799], [4.245, 6.999, 23.428], [5.397, 1.747, 23.856], [5.862, 8.728, 18.556], [2.313, 1.733, 20.08], [8.207, 8.746, 23.806], [8.564, 6.967, 19.772], [5.059, 0.867, 12.999], [0.391, 8.729, 17.81], [9.804, 0.22, 17.848], [0.511, 5.236, 12.398], [4.073, 9.355, 11.337], [6.292, 3.186, 14.349], [7.723, 7.216, 11.911], [7.372, 3.524, 18.092], [9.66, 6.725, 17.824], [5.394, 4.606, 16.71], [1.114, 0.009, 15.381], [1.827, 4.418, 13.824], [6.19, 1.671, 16.328], [8.293, 10.498, 16.333], [3.616, 4.44, 16.33], [5.052, 1.917, 14.745], [8.121, 7.241, 16.57], [4.728, 6.642, 13.643], [7.29, 10.475, 18.275], [6.777, 8.574, 16.539], [7.849, 5.63, 15.706], [3.843, 9.697, 13.166]]}, "structure_after_r2SCAN": {"cell_angstrom": [10.5, 10.5, 29.0], "elements": "O Si Si Si O O O Si O O O Si Si O Si O Si Si Si O Si O O Si O O O Si Si O O O O O Si O O Si O O Si O O O O Si O O Si O O O O Si O Si O O O Si Si O O Si O O O O O O O O Hf O O Hf O O O O Hf O O Hf Hf O Hf O O O Hf O Hf O O O O O Hf O Hf O O O Hf O O Hf O O Hf Hf O O Hf O O O O Hf Hf O O O O Hf O Hf O O Hf O O O Hf O O O Hf O Hf O O Hf O Dy O O O O O O O O O Dy O Dy Ti Ti Ti Dy O O O Ti", "tags": "1110001111100100011011100101100111000101100000110010101100000111001000012121221112122112221111122121211122121111212222112211112222121122222211211111111111111111111111", "positions_angstrom": [[4.71, 3.008, 11.948], [4.57, 4.482, 11.328], [6.629, 7.069, 9.042], [1.159, 3.825, 5.933], [6.919, 7.622, 5.948], [6.469, 1.469, 6.17], [10.322, 4.23, 9.901], [10.11, 4.316, 11.509], [10.278, 2.784, 12.017], [10.21, 0.395, 12.931], [3.529, 5.448, 14.994], [8.874, 3.632, 6.258], [10.361, 4.846, 8.433], [4.067, 0.039, 14.951], [3.841, 4.795, 5.736], [1.033, 4.197, 7.519], [7.846, 0.888, 6.847], [7.359, 0.643, 10.042], [3.337, 10.108, 10.131], [4.77, 3.497, 5.337], [7.493, 5.755, 11.267], [10.332, 0.771, 10.29], [2.396, 0.025, 12.749], [8.081, 8.376, 6.832], [1.217, 0.791, 8.169], [5.812, 8.519, 12.922], [1.856, 8.238, 7.35], [2.798, 0.105, 15.977], [0.685, 10.338, 9.348], [8.982, 2.022, 6.551], [10.392, 9.069, 8.802], [8.563, 4.72, 11.802], [5.797, 7.661, 10.287], [5.973, 5.281, 11.724], [2.26, 1.358, 7.067], [3.602, 4.779, 7.336], [3.718, 9.927, 8.56], [9.731, 1.331, 11.653], [2.317, 4.683, 5.144], [8.189, 1.462, 11.198], [4.851, 1.535, 11.328], [7.567, 8.204, 8.392], [1.594, 2.268, 5.918], [10.159, 4.002, 5.306], [4.715, 6.122, 5.415], [6.066, 3.047, 6.22], [3.554, 5.277, 12.276], [5.926, 1.376, 10.138], [0.318, 7.854, 7.826], [0.245, 6.421, 8.599], [1.818, 9.64, 10.235], [8.157, 9.908, 6.291], [2.512, 1.538, 16.636], [4.162, 3.597, 8.278], [0.996, 4.178, 15.761], [6.595, 8.417, 11.505], [7.372, 3.883, 5.696], [3.384, 2.216, 7.879], [7.768, 0.681, 8.433], [3.17, 9.232, 7.184], [5.41, 7.195, 6.425], [4.185, 4.217, 9.78], [7.501, 5.835, 9.645], [1.208, 0.598, 13.625], [5.585, 6.609, 7.94], [2.811, 0.039, 6.29], [3.473, 1.186, 10.561], [9.612, 7.793, 6.705], [8.996, 4.578, 7.581], [4.389, 8.449, 6.493], [5.712, 3.369, 7.792], [7.283, 9.688, 10.781], [4.71, 10.137, 22.956], [4.738, 8.362, 19.442], [6.183, 10.138, 21.571], [3.445, 9.972, 19.212], [3.418, 8.395, 23.328], [8.703, 6.637, 21.376], [5.159, -0.106, 18.142], [7.484, 8.301, 19.691], [3.491, 3.262, 19.296], [8.706, 3.138, 21.378], [9.727, 8.256, 15.624], [4.711, 3.138, 22.958], [7.295, 4.891, 21.862], [5.21, 2.866, 18.305], [1.014, 4.999, 17.797], [6.178, 6.639, 21.568], [0.612, 1.388, 23.379], [0.611, 8.389, 23.381], [7.794, 3.404, 15.522], [2.196, 4.859, 19.687], [9.163, 3.096, 19.319], [7.532, 1.428, 19.669], [3.378, 8.061, 13.779], [3.457, 10.139, 21.37], [5.858, 8.387, 23.384], [2.239, 8.428, 19.692], [9.962, 3.138, 22.959], [10.025, 8.399, 19.148], [2.044, 4.892, 21.857], [10.088, 1.393, 19.746], [1.366, 2.148, 14.07], [4.045, 2.85, 14.748], [2.048, 1.39, 21.855], [0.927, 6.641, 21.566], [9.246, 1.965, 15.44], [7.298, 1.388, 21.864], [2.177, 6.666, 17.713], [10.12, 4.954, 19.422], [6.47, 1.359, 17.946], [3.567, 6.674, 19.196], [6.182, 3.139, 21.572], [7.604, 6.522, 17.812], [2.047, 8.39, 21.854], [0.932, 10.14, 21.565], [0.609, 4.89, 23.381], [5.856, 4.889, 23.384], [2.754, 9.532, 17.2], [6.221, 4.884, 18.285], [9.96, 6.639, 22.958], [8.709, 10.132, 21.378], [5.116, 6.598, 17.765], [10.687, 3.062, 17.896], [4.746, 4.946, 19.63], [9.158, -0.234, 19.24], [3.455, 3.14, 21.374], [9.965, 10.136, 22.958], [8.669, 4.891, 23.332], [8.672, 1.39, 23.333], [0.65, 2.22, 16.174], [3.415, 4.894, 23.328], [2.984, 4.069, 17.468], [7.587, 4.852, 19.759], [7.296, 8.389, 21.862], [3.451, 6.648, 21.372], [0.93, 3.141, 21.566], [3.419, 1.391, 23.327], [4.708, 6.64, 22.957], [5.859, 1.388, 23.384], [6.285, 8.375, 18.081], [2.759, 1.379, 19.639], [8.669, 8.388, 23.334], [9.0, 6.639, 19.301], [5.243, 0.745, 12.72], [0.777, 8.397, 17.318], [10.192, -0.024, 17.358], [0.635, 5.167, 12.352], [4.199, 9.331, 11.217], [6.7, 2.939, 13.912], [7.724, 7.247, 11.877], [7.807, 3.199, 17.636], [10.046, 6.413, 17.343], [5.931, 4.398, 16.214], [1.332, -0.152, 15.112], [1.954, 4.276, 13.732], [6.555, 1.358, 15.866], [8.67, 10.162, 15.816], [4.123, 4.151, 16.035], [5.446, 1.749, 14.362], [8.539, 6.91, 16.094], [4.799, 6.559, 13.605], [7.68, 10.124, 17.762], [7.15, 8.204, 16.038], [8.367, 5.299, 15.217], [3.964, 9.562, 13.106]]}, "notes_on_the_results": {"known_limit": "Where our DFT code holds a lanthanide's 4f shell in the core, it uses pslibrary's PAW files with an added f projector. That projector was set by agreement with VASP, so a repeat in VASP isn't wholly independent. "}, "run_times": ["melt and quench of 2 cells with the learned potential PET-MAD, 64 runs (166 atoms): 2,446 to 5,198 s each on 4 vCPUs (AMD EPYC, Intel Xeon).", "r²SCAN relaxation in our DFT code, 127 runs (166 atoms): 114 to 1,018 s each on 16 vCPUs (AMD EPYC, Intel Xeon).", "HSE06 single point in our DFT code, 4 runs (166 atoms): 541 to 1,932 s each on 16 vCPUs (AMD EPYC, Intel Xeon)."]}